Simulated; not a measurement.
{"formula": "K6H2Cl3F", "space_group": "C2/m", "property": "effective masses", "method": {"name": "r²SCAN+rVV10 without spin–orbit coupling or phonons, as the bare bands' conductivity masses, averaged over each edge's carriers at 300 K", "program": "The DFT code and BoltzTraP2 26.3.1", "known_error": "We have no test on bands as narrow as its holes', whose masses depend strongly on the functional, and whose real carriers often hop as small polarons, while in our tests the electrons' masses of 12 semiconductors were 8% off HSE06's."}, "notes": ["A carrier's mass is the harmonic mean over directions.", "The distance to the next band is the least at one k-point, among the states within 0.1 eV of the edge.", "Values are capped at 50 mₑ. A heavier mass is only rough, and the interpolation's noise can make it far too light.", "Coordinates of k are in the reciprocal axes of the conventional cell.", "The remaining notes are on the crystal's structure and ground state.", "The gap in r²SCAN+rVV10 is typically 20 to 30% too narrow, by our tests."], "values": {"electron_mass_mₑ": 0.98, "electron_masses_by_direction_mₑ": {"along b": 0.78, "at 23° from [101]": 1.0, "at 18° from [10−1]": 1.3}, "electron_density_of_states_mass_mₑ": 1.5, "effective_density_of_conduction_states_at_300_K_per_cm3": 4.6e+19, "conduction_bottom_at": "near k = (0.67, 0, −0.36)", "distance_to_the_next_conduction_band_eV": 0.01, "hole_mass_mₑ": 9.9, "hole_masses_by_direction_mₑ": {"along b": 3.5, "along a": "over 50", "normal to the ab plane": "over 50"}, "hole_density_of_states_mass_mₑ": 14, "effective_density_of_valence_states_at_300_K_per_cm3": 1.3e+21, "valence_top_at": "near k = (1.01, 0.42, −0.48)", "distance_to_the_next_valence_band_eV": 0.01}, "structure": {"cell": {"a": 18.163, "b": 4.146, "c": 8.345, "beta": 103.83}, "sites": [["K", "4i", 0.1561, 0, 0.5946], ["K", "4i", 0.1724, 0, 0.0693], ["K", "4i", 0.4956, 0, 0.2749], ["H", "4i", 0.3355, 0, 0.1702], ["Cl", "2a", 0, 0, 0], ["Cl", "4i", 0.3319, 0, 0.6652], ["F", "2c", 0, 0, 0.5]], "relaxed_in": "r²SCAN+rVV10", "starting_structure": "a calculated one from the Alexandria database"}, "ground_state": {"method": "r²SCAN+rVV10", "program": "dft", "energy_above_hull_meV_per_atom": 26, "magnetic_order": "none"}, "notes_on_the_results": {"notes": ["Holes, whose edge lies at a point near k = (1.01, 0.42, −0.48): 3.55 mₑ along b, 54 along a and 450 normal to the ab plane, with a harmonic mean of 9.92. Their density-of-states mass, with all bands and valleys, is 13.7 mₑ. At the edge's own wavevector, the next band lies 0.09 eV lower. Among the states within 0.1 eV of the edge, that vertical distance falls to about 0.01 eV."]}, "run_times": {"this_property": ["r²SCAN+rVV10 single point with band energies, 5 runs (12 atoms, 36 k-points): from 8 s (bands at 58 k-points) to 25 s (bands at 288 k-points) on 16 vCPUs (Intel Xeon), summing to 82 s.", "r²SCAN+rVV10 single point with band energies (12 atoms, 36 k-points, bands at 2 k-points): 12 s on 4 vCPUs (Intel Xeon).", "BoltzTraP2, band interpolation and Boltzmann transport (12 atoms, 4 bands, 574 irreducible k-points): 8 s on 4 vCPUs (AMD EPYC).", "Together these used 23 vCPU-minutes."]}}